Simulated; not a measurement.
{"formula": "Y3Pd4", "space_group": "R-3", "property": "orbital make-up of the electronic states", "method": {"name": "r²SCAN, with Löwdin's projections of the states", "program": "our DFT code", "known_error": "In our tests on 61 crystals, our DFT code and VASP agreed within 0.05 eV on a centre and 1 point on a share nine times in ten, but another choice of orbitals often changes a share by 10 to 60% of itself, and typically moves a centre by 0.1 eV, or by 0.3 for an early metal's d and 0.7 for a metal's p."}, "notes": ["Our DFT code projects the states on free atoms' orbitals, made orthogonal by Löwdin's method, and our own script averages over energy, so counts and shares are approximate.", "A shell's centre is the mean energy of the middle 80% of its filled states, over all its element's atoms, and its marks are the means around their 10% and 90% points. Its count includes its share of the bonds, so a formally empty shell has one too.", "Energies are from the Fermi level, and states are counted down to −12 eV, or −17 for Y 4d. A shell may have gaps between its marks, so its centre is a mean and needn't be a level. Weight in a distant band can pull a mark far out, and the centre too.", "Densities of states are of both spins, and are converged to about 5%, except beside narrow peaks and in dips. Those at the Fermi level are averaged over about 0.1 eV, so beside a steep edge they take in its tail.", "The rest of the states lies in shells that aren't named, such as most elements' outer s, or in no orbital, as between the atoms. Most metals' empty p shells aren't projected on, so their neighbours' counts and shares take in part of that weight.", "The d shell of Y is wide enough to take in part of the neighbours' states, so its weight in the filled states and at the Fermi level can be too high."], "values": {"filled_shells": {"Y 4d": {"electrons_per_atom": 1.9, "centre_eV": -2.61, "lower_mark_eV": -4.4, "upper_mark_eV": -0.4}, "Pd 4d": {"electrons_per_atom": 9.3, "centre_eV": -3.33, "lower_mark_eV": -4.3, "upper_mark_eV": -2.2}}, "states_at_the_fermi_level_per_eV_per_atom": 0.39, "mean_states_per_eV_per_atom_in_ranges_from_the_fermi_level": {"−1.5 to 0 eV": 0.4, "−0.3 to 0 eV": 0.43, "0 to 0.3 eV": 0.53, "0 to 1.5 eV": 0.69}, "shares_at_the_fermi_level_percent": {"Y 4d": 56, "Pd 4d": 12, "the rest": 32}, "states_at_the_fermi_level_per_eV_per_atom_of_its_element": {"Y 4d": 0.51, "Pd 4d": 0.084}}, "structure": {"cell": {"a": 13.205, "c": 5.725}, "sites": [["Y", "18f", 0.0406, 0.21, 0.2368], ["Pd", "3a", 0, 0, 0], ["Pd", "3b", 0, 0, 0.5], ["Pd", "18f", 0.0523, 0.2707, 0.7216]], "relaxed_in": "r²SCAN", "starting_structure": "a calculated one from the Materials Project"}, "ground_state": {"method": "r²SCAN", "program": "our DFT code", "energy_above_hull_meV_per_atom": 0, "magnetic_order": "none"}, "notes_on_the_results": {"notes": ["Within 1.5 eV of the Fermi level the density of states, per eV and atom and averaged over about 0.1 eV, is highest (0.97) at +1.25 eV. Within 1.5 eV of the Fermi level it is lowest (0.28) at −0.55 eV."]}, "run_times": {"this_property": ["Our DFT code, r²SCAN single point with density of states (14 atoms, 7×7×7 k-mesh, 13×13×13 k-mesh for the density of states): 58 s on 16 vCPUs (AMD EPYC)."]}}